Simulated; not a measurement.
{"material": "amorphous Al₂Sn₂O₇ on monolayer WSe₂", "family": "amorphous insulators on monolayer channels", "design": {"channel": "WSe2", "host": "Sn", "guest": "Al", "share": 0.5, "nitrogen": 0}, "what": "one periodic stack of amorphous Al₂Sn₂O₇ and monolayer WSe₂, with two interfaces", "formula": "Al24Sn24W12H8O88Se24", "method": "A stack is periodic, with one perfect trigonal prismatic sheet of 12 formula units between the two faces of a film of the insulator. The film was melted and quenched alone by the learned potential PET-MAD, with every mass set to 25 u, and four hydrogens on each face, which extra anions balance (two H₂O in an oxide). Restraints kept it within 21 Å, the anions apart, and each hydrogen on an anion near its face. That potential, with D3's dispersion, laid the sheet on the film and set the stack's height. Then r²SCAN+rVV10 relaxed its atoms for up to about eight steps at Γ, and r²SCAN at one other k-point lined up the sheet and the film's middle by the potentials at their atoms. The insulator's edges are medians over 6 cells of the glass alone, which PET-MAD quenched and r²SCAN relaxed. They are from PBE0 with 1/ε∞ of exact exchange, in one snapshot of PET-MAD's zero-point and 300 K vibrations. The sheet is cut from the 2H crystal, as r²SCAN+rVV10 relaxes that. Its edges are the free sheet's in HSE06, each moved as spin–orbit coupling moves r²SCAN's. The code is our DFT code, but for the crystal, the spin–orbit shifts and the glass's ε∞, which are VASP's.", "check_against_measurements": {"summary": "This method failed its check, against 20 barriers for holes by photoemission on MoS₂ and WS₂ of one or more layers. A change of insulator was 1.31 eV off (root mean square), where 0.5 was allowed and predicting no change gives 1.28. The values were 1.0 eV off, and the worst, one each of TiO₂ and ZnO, 2.5 eV. Three changes of channel on silica were 0.95 eV off, against 0.57. Six conduction edges by internal photoemission were from 0.4 eV too low to 1.4 eV too high. These figures are from before hydrogen was tethered to the anions in the melt. The channel's gap, which the barrier for electrons subtracts, is unchecked, as are the density, the permittivity and the bonds.", "properties": {}}, "caveats": ["The barriers rest on the dipoles of the film's faces, which the potential and the assumed amount of hydrogen set, and the standard errors leave that out. The potential feels no long-range field, and nothing keeps a film unpolarised. So a stack's barriers are for the film's middle, between faces whose own can differ by 2 eV. An insulator that is grown on a sheet may meet it quite differently, and its screening of the sheet's gap isn't included.", "A stack has a gap if r²SCAN gives it over 0.3 eV at its one k-point. The others are averaged in, and the mean is unsound if they are the majority.", "By our own rule, a cell is partly crystallised if its cations' strongest Bragg peak is over half a perfect crystal's. Glassy ones have 0.15 to 0.4 of it, and some lie between.", "The hybrid's gaps of these glasses can miss those of real films by about 2 eV either way. Silica's is 9.9 eV against a measured 8.9 (Afanas'ev and Stesmans, 2000).", "The quick quench leaves defects in some films, such as molecules of water, or silicon with under four anions."], "this_stack": {"electron_barrier_ev": -1.618, "hole_barrier_ev": 4.192, "r2scan_gap_at_one_k_point_ev": 0.404}, "mean_of_all_stacks": {"electron_barrier_ev": -1.092, "hole_barrier_ev": 3.667, "percent_with_a_gap": 81.25}, "partly_crystallised": false, "strongest_bragg_peak_of_the_cations": 0.169, "closest_pair_across_without_hydrogen": {"atoms": "Se–O", "angstrom": 2.98}, "hydrogens_on_no_anion": 0, "quench_ps": 14.1, "structure_from_learned_potential": {"lattice_angstrom": [[11.424, 0.0, 0.0], [-5.712, 9.894, 0.0], [0.0, 0.0, 25.14]], "sites_fractional": [["W", 0.1526, 0.662, 0.0521], ["Se", 0.8195, 0.3294, 0.9848], ["Se", 0.8191, 0.3305, 0.1167], ["W", 0.3204, 0.9951, 0.0521], ["Se", 0.9872, 0.6628, 0.9851], ["Se", 0.9851, 0.6623, 0.1175], ["W", 0.1526, 0.1637, 0.0513], ["Se", 0.8197, 0.8302, 0.985], ["Se", 0.8192, 0.8295, 0.1174], ["W", 0.32, 0.4964, 0.0516], ["Se", 0.9858, 0.1633, 0.9856], ["Se", 0.9862, 0.1637, 0.1178], ["W", 0.4865, 0.8297, 0.0517], ["Se", 0.1533, 0.4965, 0.9855], ["Se", 0.1529, 0.4953, 0.1181], ["W", 0.4867, 0.3298, 0.0514], ["Se", 0.154, 0.9946, 0.9866], ["Se", 0.152, 0.9968, 0.1167], ["W", 0.6531, 0.6628, 0.051], ["Se", 0.3199, 0.3297, 0.9853], ["Se", 0.3196, 0.3296, 0.1176], ["W", 0.8194, 0.9967, 0.0514], ["Se", 0.4863, 0.6637, 0.9853], ["Se", 0.487, 0.6628, 0.1176], ["W", 0.6531, 0.1634, 0.0513], ["Se", 0.3189, 0.8282, 0.9861], ["Se", 0.3198, 0.8284, 0.1181], ["W", 0.8192, 0.4962, 0.0509], ["Se", 0.4858, 0.1618, 0.9856], ["Se", 0.4867, 0.1633, 0.1179], ["W", 0.985, 0.8282, 0.0514], ["Se", 0.6525, 0.4958, 0.9847], ["Se", 0.6532, 0.4966, 0.1174], ["W", 0.9859, 0.33, 0.0516], ["Se", 0.6522, 0.9964, 0.9854], ["Se", 0.6537, 0.9976, 0.1177], ["Sn", 0.3942, 0.2986, 0.444], ["O", 0.8113, 0.848, 0.7841], ["Al", 0.3687, 0.9331, 0.3897], ["O", 0.0904, 0.1796, 0.6188], ["O", 0.6892, 0.9076, 0.6383], ["Al", 0.3022, 0.9113, 0.8337], ["Al", 0.1471, 0.3116, 0.6713], ["O", 0.2918, 0.0851, 0.6906], ["O", 0.3051, 0.9491, 0.5267], ["O", 0.3715, 0.5372, 0.3241], ["Sn", 0.7254, 0.4452, 0.7429], ["O", 0.0039, 0.2507, 0.3768], ["O", 0.4773, 0.2317, 0.5004], ["O", 0.6013, 0.4979, 0.7752], ["O", 0.2884, 0.7015, 0.3041], ["Sn", 0.2485, 0.3398, 0.3226], ["O", 0.6858, 0.937, 0.4616], ["O", 0.5608, 0.5965, 0.8671], ["O", 0.0193, 0.2435, 0.7215], ["O", 0.4577, 0.2926, 0.8643], ["Al", 0.4519, 0.1493, 0.6683], ["Sn", 0.2516, 0.1901, 0.8319], ["O", 0.5437, 0.6287, 0.6598], ["O", 0.9862, 0.4469, 0.4387], ["Sn", 0.0462, 0.2942, 0.5633], ["Sn", 0.5714, 0.7097, 0.4731], ["O", 0.9259, 0.9636, 0.6972], ["O", 0.6781, 0.1553, 0.8713], ["O", 0.4866, 0.7065, 0.764], ["O", 0.8761, 0.8058, 0.6023], ["O", 0.7719, 0.3159, 0.3361], ["Sn", 0.9211, 0.4205, 0.6322], ["O", 0.0895, 0.5134, 0.7752], ["O", 0.5201, 0.0381, 0.6734], ["Al", 0.8863, 0.8023, 0.5254], ["Sn", 0.6251, 0.3092, 0.56], ["Al", 0.1754, 0.5316, 0.281], ["O", 0.5117, 0.6564, 0.5554], ["O", 0.0804, 0.5983, 0.2402], ["O", 0.8778, 0.1423, 0.8016], ["Al", 0.6175, 0.2131, 0.4525], ["O", 0.2099, 0.4259, 0.517], ["O", 0.1118, 0.6591, 0.5117], ["O", 0.8573, 0.6352, 0.5401], ["O", 0.224, 0.9258, 0.2281], ["O", 0.9567, 0.6022, 0.6322], ["O", 0.6218, 0.9991, 0.7696], ["Sn", 0.9264, 0.3294, 0.7689], ["Sn", 0.8944, 0.9894, 0.6182], ["O", 0.256, 0.3322, 0.4076], ["Sn", 0.0847, 0.6834, 0.7822], ["O", 0.4771, 0.036, 0.441], ["O", 0.0412, 0.4816, 0.33], ["O", 0.5046, 0.8837, 0.5807], ["Al", 0.1193, 0.0438, 0.4617], ["O", 0.2294, 0.1626, 0.5089], ["O", 0.4663, 0.4871, 0.4788], ["Al", 0.3367, 0.1157, 0.5415], ["O", 0.1054, 0.0866, 0.7739], ["O", 0.7413, 0.1813, 0.4297], ["Al", 0.8339, 0.2223, 0.3728], ["O", 0.5465, 0.192, 0.267], ["Al", 0.1651, 0.8178, 0.4905], ["O", 0.7256, 0.3748, 0.4916], ["O", 0.2939, 0.0489, 0.8034], ["O", 0.2182, 0.8156, 0.4229], ["O", 0.663, 0.5397, 0.3697], ["O", 0.1406, 0.7797, 0.8497], ["O", 0.7627, 0.7406, 0.4685], ["Sn", 0.083, 0.6198, 0.3923], ["O", 0.0525, 0.8831, 0.4926], ["Al", 0.707, 0.0491, 0.8302], ["O", 0.9764, 0.0372, 0.4335], ["O", 0.6141, 0.1186, 0.5349], ["Sn", 0.4748, 0.9305, 0.507], ["Sn", 0.8946, 0.455, 0.2767], ["Sn", 0.1197, 0.3807, 0.4391], ["O", 0.9367, 0.3948, 0.5542], ["O", 0.3856, 0.2691, 0.3226], ["O", 0.0774, 0.8346, 0.735], ["Al", 0.8252, 0.6287, 0.6122], ["Al", 0.9535, 0.078, 0.7533], ["Al", 0.4165, 0.602, 0.7073], ["O", 0.9793, 0.2205, 0.4912], ["O", 0.7631, 0.6103, 0.6843], ["O", 0.1244, 0.1168, 0.8912], ["Al", 0.2583, 0.0992, 0.3439], ["O", 0.4723, 0.8696, 0.3668], ["Al", 0.5331, 0.7576, 0.6155], ["O", 0.6531, 0.4773, 0.598], ["Sn", 0.8772, 0.7707, 0.729], ["O", 0.728, 0.4667, 0.2672], ["O", 0.5704, 0.7325, 0.3925], ["Sn", 0.6307, 0.7521, 0.8208], ["O", 0.851, 0.3798, 0.7059], ["O", 0.2386, 0.5773, 0.4037], ["Sn", 0.1792, 0.7883, 0.283], ["O", 0.8749, 0.3089, 0.2284], ["O", 0.8852, 0.6203, 0.7746], ["O", 0.0281, 0.7101, 0.3336], ["O", 0.3219, 0.3769, 0.8139], ["O", 0.8581, 0.1461, 0.6012], ["O", 0.5491, 0.3222, 0.6925], ["O", 0.4212, 0.7536, 0.4766], ["O", 0.3165, 0.425, 0.6943], ["Sn", 0.4958, 0.438, 0.6479], ["Sn", 0.4702, 0.8785, 0.7274], ["Al", 0.9526, 0.0499, 0.363], ["O", 0.8817, 0.9635, 0.535], ["O", 0.9284, 0.635, 0.4297], ["Al", 0.6386, 0.9176, 0.3906], ["Sn", 0.6173, 0.3693, 0.3322], ["Al", 0.4945, 0.4487, 0.8298], ["O", 0.7679, 0.3423, 0.7992], ["O", 0.785, 0.0417, 0.3554], ["O", 0.1654, 0.3799, 0.2618], ["O", 0.2559, 0.095, 0.4147], ["Sn", 0.9219, 0.524, 0.4999], ["O", 0.6742, 0.9054, 0.8655], ["O", 0.119, 0.1222, 0.3277], ["Al", 0.1928, 0.0085, 0.7434], ["Al", 0.394, 0.6763, 0.3621], ["O", 0.3008, 0.9716, 0.3309], ["Al", 0.8603, 0.0471, 0.479], ["O", 0.0943, 0.4097, 0.6334], ["O", 0.7145, 0.2698, 0.6206], ["O", 0.441, 0.1788, 0.599], ["O", 0.8902, 0.8713, 0.3526], ["O", 0.3055, 0.8309, 0.7704], ["O", 0.4187, 0.9682, 0.8831], ["Sn", 0.8199, 0.7063, 0.3927], ["O", 0.5413, 0.2783, 0.4034], ["Sn", 0.6552, 0.0647, 0.611], ["Al", 0.3804, 0.486, 0.5387], ["O", 0.4041, 0.7339, 0.671], ["O", 0.364, 0.3797, 0.5904], ["H", 0.453, 0.12, 0.265], ["H", 0.7951, 0.227, 0.2394], ["H", 0.5644, 0.2476, 0.2357], ["H", 0.1728, 0.8872, 0.1959], ["H", 0.7046, 0.2386, 0.8511], ["H", 0.5097, 0.2477, 0.8678], ["H", 0.0494, 0.0309, 0.8804], ["H", 0.5122, 0.0424, 0.8798]]}, "structure_after_r2scan": {"lattice_angstrom": [[11.424, 0.0, 0.0], [-5.712, 9.894, 0.0], [0.0, 0.0, 25.14]], "sites_fractional": [["W", 0.0803, 0.6131, 0.0531], ["Se", 0.7474, 0.2817, 0.9864], ["Se", 0.7452, 0.2789, 0.1184], ["W", 0.2477, 0.9466, 0.0528], ["Se", 0.9137, 0.6136, 0.9866], ["Se", 0.9138, 0.6122, 0.1201], ["W", 0.0803, 0.1146, 0.0531], ["Se", 0.7472, 0.7801, 0.9866], ["Se", 0.7463, 0.7806, 0.1197], ["W", 0.2474, 0.448, 0.0533], ["Se", 0.914, 0.1139, 0.9861], ["Se", 0.9137, 0.1146, 0.1196], ["W", 0.4142, 0.7805, 0.0526], ["Se", 0.0806, 0.4471, 0.9864], ["Se", 0.0798, 0.4462, 0.1195], ["W", 0.4137, 0.2808, 0.053], ["Se", 0.0787, 0.9449, 0.9878], ["Se", 0.08, 0.9468, 0.119], ["W", 0.5802, 0.6141, 0.0532], ["Se", 0.2475, 0.282, 0.9871], ["Se", 0.2472, 0.2809, 0.1197], ["W", 0.7479, 0.9477, 0.0528], ["Se", 0.4141, 0.6139, 0.9863], ["Se", 0.4137, 0.6144, 0.1197], ["W", 0.5797, 0.1135, 0.052], ["Se", 0.2468, 0.7797, 0.9863], ["Se", 0.2476, 0.7795, 0.119], ["W", 0.7471, 0.4474, 0.0532], ["Se", 0.4126, 0.1142, 0.9861], ["Se", 0.4145, 0.1142, 0.1189], ["W", 0.9122, 0.7782, 0.0537], ["Se", 0.5807, 0.4478, 0.9867], ["Se", 0.58, 0.447, 0.1195], ["W", 0.9136, 0.2802, 0.0528], ["Se", 0.5812, 0.9468, 0.9862], ["Se", 0.5808, 0.948, 0.1189], ["Sn", 0.465, 0.3565, 0.4267], ["O", 0.8147, 0.8548, 0.7803], ["Al", 0.4117, 0.9548, 0.3858], ["O", 0.1086, 0.1966, 0.6222], ["O", 0.7088, 0.9312, 0.6347], ["Al", 0.3056, 0.9121, 0.8317], ["Al", 0.1652, 0.3294, 0.6742], ["O", 0.3089, 0.0927, 0.6905], ["O", 0.3196, 0.9728, 0.5221], ["O", 0.3628, 0.5372, 0.324], ["Sn", 0.7343, 0.4454, 0.7419], ["O", 0.0589, 0.29, 0.3777], ["O", 0.4771, 0.2717, 0.4984], ["O", 0.6016, 0.4956, 0.7672], ["O", 0.3299, 0.7265, 0.3017], ["Sn", 0.2335, 0.3288, 0.333], ["O", 0.7068, 0.9393, 0.4571], ["O", 0.57, 0.6024, 0.8602], ["O", 0.032, 0.2535, 0.7214], ["O", 0.4675, 0.3, 0.8596], ["Al", 0.4645, 0.1622, 0.6635], ["Sn", 0.2575, 0.1924, 0.833], ["O", 0.5616, 0.6564, 0.6617], ["O", 0.0149, 0.4619, 0.4383], ["Sn", 0.0791, 0.3123, 0.5647], ["Sn", 0.5885, 0.731, 0.4762], ["O", 0.9337, 0.9743, 0.6942], ["O", 0.6826, 0.1621, 0.8719], ["O", 0.4946, 0.726, 0.7628], ["O", 0.8954, 0.8217, 0.5985], ["O", 0.8148, 0.3099, 0.3363], ["Sn", 0.9364, 0.4311, 0.6294], ["O", 0.0963, 0.5235, 0.7682], ["O", 0.5429, 0.0604, 0.6703], ["Al", 0.9044, 0.8193, 0.5236], ["Sn", 0.63, 0.3282, 0.5542], ["Al", 0.225, 0.5459, 0.2855], ["O", 0.5357, 0.6788, 0.5575], ["O", 0.1202, 0.6082, 0.24], ["O", 0.8855, 0.15, 0.7992], ["Al", 0.6682, 0.2103, 0.4553], ["O", 0.2453, 0.4547, 0.5224], ["O", 0.1318, 0.6849, 0.4942], ["O", 0.8877, 0.6521, 0.5376], ["O", 0.2401, 0.9439, 0.2309], ["O", 0.9732, 0.6138, 0.6341], ["O", 0.631, 0.0188, 0.7683], ["Sn", 0.9373, 0.3362, 0.766], ["Sn", 0.9125, 0.0075, 0.6149], ["O", 0.2858, 0.3514, 0.4164], ["Sn", 0.0901, 0.6919, 0.7767], ["O", 0.518, 0.0481, 0.439], ["O", 0.0843, 0.5124, 0.3326], ["O", 0.5211, 0.9071, 0.5799], ["Al", 0.1293, 0.068, 0.4659], ["O", 0.2033, 0.1504, 0.5248], ["O", 0.4984, 0.5189, 0.4782], ["Al", 0.3438, 0.1402, 0.5384], ["O", 0.1155, 0.0939, 0.7715], ["O", 0.8058, 0.1863, 0.4371], ["Al", 0.8831, 0.2283, 0.3738], ["O", 0.5602, 0.2148, 0.2784], ["Al", 0.1862, 0.8511, 0.4815], ["O", 0.7474, 0.3795, 0.4892], ["O", 0.2996, 0.0525, 0.8032], ["O", 0.2587, 0.8456, 0.4189], ["O", 0.6382, 0.5079, 0.3806], ["O", 0.1413, 0.7816, 0.8448], ["O", 0.7713, 0.7409, 0.472], ["Sn", 0.1151, 0.6448, 0.3952], ["O", 0.0582, 0.8925, 0.4855], ["Al", 0.7161, 0.0623, 0.8295], ["O", 0.986, 0.0486, 0.431], ["O", 0.6315, 0.1348, 0.5272], ["Sn", 0.4774, 0.9417, 0.5074], ["Sn", 0.943, 0.4646, 0.2768], ["Sn", 0.1607, 0.4135, 0.4452], ["O", 0.9757, 0.4232, 0.552], ["O", 0.3938, 0.283, 0.3436], ["O", 0.0813, 0.8439, 0.7312], ["Al", 0.8487, 0.6449, 0.6086], ["Al", 0.9637, 0.0859, 0.7521], ["Al", 0.4259, 0.6227, 0.7059], ["O", 0.0231, 0.2416, 0.4921], ["O", 0.7687, 0.6201, 0.6782], ["O", 0.1275, 0.1124, 0.8904], ["Al", 0.276, 0.1035, 0.3544], ["O", 0.5098, 0.8836, 0.3644], ["Al", 0.55, 0.7806, 0.6156], ["O", 0.6763, 0.4998, 0.5925], ["Sn", 0.8805, 0.7791, 0.7253], ["O", 0.7918, 0.5043, 0.2856], ["O", 0.5893, 0.7308, 0.392], ["Sn", 0.6368, 0.7652, 0.8196], ["O", 0.8542, 0.3759, 0.7018], ["O", 0.2724, 0.6044, 0.407], ["Sn", 0.2096, 0.7971, 0.2786], ["O", 0.8914, 0.3219, 0.2237], ["O", 0.8895, 0.6264, 0.7686], ["O", 0.0815, 0.749, 0.3365], ["O", 0.3248, 0.3766, 0.8113], ["O", 0.8787, 0.168, 0.598], ["O", 0.5703, 0.3343, 0.6866], ["O", 0.437, 0.7687, 0.4782], ["O", 0.3316, 0.4476, 0.6952], ["Sn", 0.5389, 0.4753, 0.6511], ["Sn", 0.4811, 0.899, 0.7257], ["Al", 0.9622, 0.0166, 0.3618], ["O", 0.892, 0.9807, 0.5319], ["O", 0.9211, 0.6159, 0.4203], ["Al", 0.6704, 0.9177, 0.3867], ["Sn", 0.6722, 0.3693, 0.3375], ["Al", 0.4995, 0.4527, 0.8242], ["O", 0.7844, 0.3528, 0.7984], ["O", 0.8215, 0.0495, 0.3541], ["O", 0.1658, 0.3732, 0.2679], ["O", 0.2646, 0.0978, 0.4234], ["Sn", 0.9427, 0.5358, 0.4967], ["O", 0.6883, 0.919, 0.8637], ["O", 0.1276, 0.1066, 0.332], ["Al", 0.2036, 0.0163, 0.7419], ["Al", 0.4181, 0.69, 0.3613], ["O", 0.354, 0.0112, 0.3309], ["Al", 0.8758, 0.0781, 0.4747], ["O", 0.1113, 0.4247, 0.6348], ["O", 0.733, 0.2906, 0.6109], ["O", 0.4571, 0.186, 0.5938], ["O", 0.8723, 0.8417, 0.3535], ["O", 0.3094, 0.8414, 0.7652], ["O", 0.4253, 0.9517, 0.8785], ["Sn", 0.8011, 0.6867, 0.3988], ["O", 0.5879, 0.2694, 0.4033], ["Sn", 0.6757, 0.0882, 0.6073], ["Al", 0.4148, 0.5036, 0.5408], ["O", 0.4188, 0.7566, 0.6686], ["O", 0.4022, 0.4027, 0.5939], ["H", 0.475, 0.132, 0.2917], ["H", 0.8005, 0.2504, 0.2311], ["H", 0.5405, 0.2468, 0.2456], ["H", 0.1809, 0.9144, 0.2002], ["H", 0.7152, 0.2506, 0.8556], ["H", 0.5204, 0.2585, 0.8689], ["H", 0.0602, 0.0203, 0.8816], ["H", 0.5122, 0.0355, 0.8797]]}, "definitions": "The barrier for holes is the channel's valence edge less the insulator's, and that for electrons is the insulator's conduction edge less the channel's. By our own rule, the glass's valence edge passes over one filled level for every 20 anions, which in oxides usually puts it 0.2 to 0.7 eV under the highest, and with nitrogen can put it further. Its conduction edge passes over up to as many empty levels that are spread over fewer than ten atoms.", "run_times": ["r²SCAN and HSE06 on the channel in our DFT code, 2 runs (3 to 12 atoms): 24 to 45 s each on 16 vCPUs (AMD EPYC, Intel Xeon).", "melt, quench and vibrations of the glass with PET-MAD, 6 runs (121 atoms): 2,527 to 3,013 s each on 4 vCPUs (AMD EPYC).", "r²SCAN relaxation of the glass in our DFT code, 6 runs (121 atoms): 102 to 208 s each on 16 vCPUs (AMD EPYC, Intel Xeon).", "levels of the glass in our DFT code, once with HSE06 and twice with dielectric-dependent PBE0, 6 runs (121 atoms): 276 to 430 s each on 16 vCPUs (AMD EPYC, Intel Xeon).", "melt and quench of the film with PET-MAD, 16 runs (144 atoms): 839 to 2,381 s each on 4 vCPUs (AMD EPYC, Intel Xeon).", "relaxation of the sheet on the film with PET-MAD and D3, 16 runs (180 atoms): 289 to 838 s each on 4 vCPUs (AMD EPYC, Intel Xeon).", "r²SCAN+rVV10 relaxation of the stack in our DFT code, 16 runs (180 atoms): 81 to 252 s each on 16 vCPUs (AMD EPYC, Intel Xeon)."]}